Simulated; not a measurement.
{"formula": "Zr3Fe3N", "space_group": "Fd-3m", "property": "magnetic ground state among collinear orders", "method": {"name": "r²SCAN", "program": "dft", "known_error": "On metals of V to Ni other than oxides and halides in our tests, it told rightly whether a magnet has a net moment or is an antiferromagnet in 82 of 96, made strong magnets' net moments 14% too large on average, and gave moments to 13 of 22 that have no magnetic order. Its competing phases and elements may have used any of our builds. Put on one zero, their energies agreed within 0.13 meV per atom in nine of ten, but about one magnetic run in fifty ended in another state."}, "notes": ["The moments are spins alone, and a site's is that within a sphere whose radius is about 0.4 of its atom's shortest bond.", "A label such as Fe1 counts that element's sites, in the structure's order.", "Moments that are too large can reverse the polarisation's sign, as they do in iron.", "In our tests r²SCAN made most magnetic metals' net moments too large, a few by over half. A weak moment can be several times too large, and even a large one may not be real."], "caution": "Some of these results are doubtful; see the notes after them.", "values": {"magnetic_order": "ferromagnetic", "kind_of_order_is_decided_in_this_method": true, "net_moment_μB_per_formula_unit": 5.52, "magnetisation_T": 0.61, "site_moments_μB": {"Zr": -0.23, "Fe1": 2.67, "Fe2": 2.68}, "spin_polarisation_at_fermi_level_percent": -40, "list_of_orders": [{"order": "parallel spins", "energy_meV_per_magnetic_atom": 0}, {"order": "spins opposed in half of the Fe1–Fe2 pairs at 2.53 Å, none of the Fe1–Fe1 pairs at 4.20 Å and all of the Fe2–Fe2 pairs at 4.36 Å", "energy_meV_per_magnetic_atom": 171}, {"order": "spins opposed in 1/3 of the Fe1–Fe2 pairs at 2.53 Å, 2/3 of the Fe1–Fe1 pairs at 4.20 Å and 1/3 of the Fe2–Fe2 pairs at 4.36 Å", "energy_meV_per_magnetic_atom": 180}, {"order": "spins opposed in all of the Fe1–Fe2 pairs at 2.53 Å, none of the Fe1–Fe1 pairs at 4.20 Å and none of the Fe2–Fe2 pairs at 4.36 Å", "energy_meV_per_magnetic_atom": 397}]}, "structure": {"origin_choice": 2, "cell": {"a": 11.892}, "sites": [["Zr", "48f", 0.4319, 0.125, 0.125], ["Fe", "16c", 0, 0, 0], ["Fe", "32e", 0.2016, 0.2016, 0.2016], ["N", "16d", 0.5, 0.5, 0.5]], "relaxed_in": "r²SCAN", "starting_structure": "a calculated one from the Alexandria database"}, "ground_state": {"method": "r²SCAN", "program": "dft", "energy_above_hull_meV_per_atom": 21}, "notes_on_the_results": {"notes": ["By their coarse meshes of k-points, the list's energies can be several meV off.", "The polarisation is averaged over about 0.1 eV, and is negative since it favours the minority spin.", "The pairs that N bridges at over 140° are Zr–N–Zr at 4.51 Å (180°), all parallel.", "This is the lowest state found from 11 collinear starts. The list's distances and energies, per Fe, are from rougher runs with fewer k-points, on the structure relaxed from parallel spins. With the two compared states relaxed and with the full k-points, the best other state lies 145 meV per Fe higher. The list leaves out further states, from +198 up."]}}